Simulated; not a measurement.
{"fragment": "C", "formula": "C", "face": "RhAl(110)", "about": "Part of a network of reactions for the thermal atomic layer deposition of RhAl on itself. The slab was cut from the crystal at rev-vdW-DF2's lattice (a = 2.990 Å), and is 6.4 Å thick, with its lowest 50% of atoms held and Al and Rh outermost. In rev-vdW-DF2 it had the lowest surface energy of 8 endings of 5 low-index faces that aren't polar, each in its smallest cell, at chemical potentials midway between those of the film's equilibria with its two neighbouring solids. In rev-vdW-DF2's tests of this slab with Cl, CO and an adatom, a finer k-mesh than the energies' moved an energy of adsorption by up to 0.04 eV (2.3%), a wider cell (where the site was the same) by 0.009 eV (0.5%), and more held layers by 0.06 eV (3.7%), where the percentages are of those energies' mean size.", "method": "Plane-wave PAW DFT. rev-vdW-DF2 made the structures and vibrations, from starts that learned potentials proposed, and r²SCAN+rVV10, optB88-vdW and RPBE are single points on those structures. optB88-vdW is close kin to rev-vdW-DF2, so their agreement shows little, and RPBE has no dispersion, so it binds large fragments too weakly. A star marks what is adsorbed. Each fragment is alone in its cell on a clean face, where a film that grows is crowded and rough. Energies are electronic, with no zero-point energy unless they say so. The slab is Al32Rh32, with its lowest 32 atoms held, in a cell of 1.01 nm² by 20 Å, with a dipole correction. Its k-mesh is 2×2 shifted for structures and 3×3 for energies, which are extrapolated from a Gaussian smearing of 0.2 eV. Each energy had a search for lower electronic states. rev-vdW-DF2's also tested for a magnet, and the other methods have spin only where it found one. Free molecules and solids were relaxed in rev-vdW-DF2 too, in cells and meshes of their own, and each method has one cutoff for them and the slab. Atoms count as bonded within 1.22 times the sum of their covalent radii plus 0.1 Å, and hollows of different stacking aren't told apart. Wavenumbers are with the slab held still, so by the reduced mass the stretch of a bond to one of its atoms is too low, by up to about half where that atom is much the lighter.", "search": "The learned potential PET-MAD relaxed 32 starts, which were made by docking it at random sites. Another learned potential relaxed 48 more starts. DFT relaxed 3 of the proposed structures.", "known_errors": ["Against 9 binding energies of H, O and small molecules on Ru, Rh and Ir, derived from measurements, the mean absolute error was 0.33 eV (29% of the mean size) in rev-vdW-DF2, 0.49 (43%) in r²SCAN+rVV10, 0.33 (29%) in optB88-vdW and 0.29 (25%) in RPBE. In rev-vdW-DF2, all of them were too strong. RPBE's error is mostly that of NH₃ and two alkanes, which it binds too weakly or not at all. In rev-vdW-DF2, 7 differences between them of over 0.2 eV (0.61 on average) were 25% off, and 100% had the right sign. So rev-vdW-DF2 missed our pass mark (0.2 eV and 25%, with differences under 50% off and 85% right in sign). Trends between faces are barely tested. No measured case had a halogen, a precursor or a large ligand, or was on Mo or a compound.", "A random 75 early fragments were searched again, about three times as hard and from another seed. In rev-vdW-DF2 that found a state over 0.1 eV lower (3% of a mean formation energy) in 6 of them, by at most 0.8 eV. The larger ones among them had had about 50 to 65 starts on PET-MAD, where later ones have 112."], "formation_energy_eV": {"reaction": "CH4(g) → C* + 2 H2(g)", "rev-vdW-DF2": 2.84, "r²SCAN+rVV10": 3.01, "optB88-vdW": 2.81, "RPBE": 3.3, "range": "0.49 eV, 16% of their mean size (0.20 eV without RPBE)", "signs": "agree"}, "in_rev-vdW-DF2": {"bonded": "C to 2 Al and 2 Rh", "bonds_to_the_slab_Å": {"C1–Al(s)": [1.91, 1.91], "C1–Rh(s)": [2.1, 2.1]}, "bader_charge_e": -1.64, "work_function_eV": {"clean": 5.05, "with_it": 5.04}, "d_band_centre_of_the_bonded_atoms_when_clean_eV": -1.61, "largest_move_of_a_slab_atom_Å": 0.41, "wavenumbers_cm-1": "265 440 793", "poses_and_their_eV_above_it_on_the_structures_mesh": [["C to 2 Al and 2 Rh", 0.0], ["C to 2 Al and 2 Rh", 0.12]], "structure_Å": "C1 0.00 0.00 0.43; Al(s) -1.09 -1.54 0.12; Al(s) 1.09 1.54 0.12; Rh(s) -1.64 1.16 -0.18; Rh(s) 1.64 -1.16 -0.18"}, "run_times": ["a search for a fragment's poses with the learned potential PET-MAD (65 atoms): 38 s on 16 vCPUs (AMD EPYC).", "relaxations with a learned potential, and not DFT (65 atoms): 5 s on one shared H100.", "rev-vdW-DF2 relaxation of a slab, 4 runs (64 to 65 atoms): 21 to 426 s each on 16 vCPUs (AMD EPYC, Intel Xeon).", "rev-vdW-DF2 single point on a slab, with a search for lower electronic states, 3 runs (64 to 65 atoms): 17 to 188 s each on 16 vCPUs (AMD EPYC).", "r²SCAN+rVV10 single point on a slab, with a search for lower electronic states, 2 runs (64 to 65 atoms): 58 to 75 s each on 16 vCPUs (AMD EPYC).", "optB88-vdW single point on a slab, with a search for lower electronic states, 2 runs (64 to 65 atoms): 27 to 68 s each on 16 vCPUs (AMD EPYC, Intel Xeon).", "RPBE single point on a slab, with a search for lower electronic states, 2 runs (64 to 65 atoms): 20 to 27 s each on 16 vCPUs (AMD EPYC).", "rev-vdW-DF2 force constants of an adsorbate by finite differences in the DFT code (65 atoms): 82 s on 16 vCPUs (Intel Xeon)."]}